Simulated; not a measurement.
{"formula": "Ba2RhO4", "space_group": "I4/mmm", "property": "magnetic moments under pressure", "method": {"name": "r²SCAN, from cells of slightly less and more volume with the shape and atoms relaxed, at 0 K", "program": "dft", "known_error": "In our tests of r²SCAN on three strongly magnetic metals, the net moment's fall with pressure was within 12% of the measured one in two of them, but three times too small in YFe₂, and in 29 crystals whose d ln m/d ln V was 1 or more, another meta-GGA found no magnetic order in half, and typically differed by a factor of two in the rest."}, "notes": ["The remaining notes are on the crystal's structure and ground state.", "Without a U, r²SCAN can turn an insulating oxide or halide with moments into a metal.", "r²SCAN can give a metal moments that are too large, or that the real one lacks, and can choose the wrong order."], "caution": "The crystal's structure or ground state is in some doubt; see the notes after the results.", "structure": {"cell": {"a": 4.005, "c": 13.319}, "sites": [["Ba", "4e", 0, 0, 0.3556], ["Rh", "2a", 0, 0, 0], ["O", "4c", 0, 0.5, 0], ["O", "4e", 0, 0, 0.1538]], "relaxed_in": "r²SCAN", "starting_structure": "a calculated one, made by putting other elements into a structure from the Materials Project or the Crystallography Open Database and relaxing it with the learned potential PET-OMat"}, "values": {"log_moment_slope_with_log_volume": 0.06, "hydrostatic_bulk_modulus_GPa": 118}, "ground_state": {"method": "r²SCAN", "program": "dft", "energy_above_hull_meV_per_atom": 10, "magnetic_order": "ferromagnetic", "kind_of_order_is_decided_in_this_method": false}, "notes_on_the_results": {"notes": ["With 2% less and more volume (steps of 0.02 in ln V), and the shape and atoms relaxed, in the same magnetic order, the pressure changes by +2.50 and −2.22 GPa, which is a bulk modulus of 118 GPa. Each 1% of volume changes a by 0.30% and c by 0.41%.", "The integral of the spin density's size, which is 0.16 μB per atom, changes by −0.16% when squeezed and by +0.10% when stretched, so d ln m/d ln V is 0.06. The net moment changes by −0.001 and 0.000 μB per formula unit.", "The remaining notes are on the crystal's structure and ground state.", "The magnetic order is undecided, since the lowest states are too close to rank with confidence.", "The ground state leaves out spin–orbit coupling, which is strong on Rh, and can change or remove the moments, and with them the order and any gap."]}, "run_times": {"this_property": ["r²SCAN relaxation in a fixed cell, 5 runs (7 atoms, 800 k-points, spin-polarised): from 11 s (1 step) to 18 s (4 steps) on 16 vCPUs (AMD EPYC), summing to 73 s."]}}